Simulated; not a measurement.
{"fragment": "CHCHCH", "formula": "C3H3", "face": "C54-TiSi₂(111)", "about": "Part of a network of reactions for the thermal atomic layer deposition of TiSi2 on itself. The slab was cut from the crystal at rev-vdW-DF2's lattice (a = 4.805, b = 8.267, c = 8.541 Å), and is 6.9 Å thick, with its lowest 42% of atoms held and Si outermost. In rev-vdW-DF2 it had the lowest surface energy of 26 endings of 9 low-index faces that aren't polar, each in its smallest cell, at chemical potentials midway between those of the film's equilibria with its two neighbouring solids. In rev-vdW-DF2's tests of this slab with Cl, CO and an adatom, a finer k-mesh than the energies' moved an energy of adsorption by up to 0.01 eV (1.1%), a wider cell (where the site was the same) by 0.006 eV (0.5%), and more held layers by 0.04 eV (3.5%), where the percentages are of those energies' mean size. The film is taken to be this form of the crystal, though it may grow in another, or be amorphous.", "method": "Plane-wave PAW DFT. rev-vdW-DF2 made the structures and vibrations, from starts that learned potentials proposed, and r²SCAN+rVV10, optB88-vdW and RPBE are single points on those structures. optB88-vdW is close kin to rev-vdW-DF2, so their agreement shows little, and RPBE has no dispersion, so it binds large fragments too weakly. A star marks what is adsorbed. Each fragment is alone in its cell on a clean face, where a film that grows is crowded and rough. Energies are electronic, with no zero-point energy unless they say so. The slab is Ti24Si48, with its lowest 30 atoms held, in a cell of 1.36 nm² by 22.5 Å, with a dipole correction. Its k-mesh is 2×2 shifted for structures and 3×3 for energies, which are extrapolated from a Gaussian smearing of 0.2 eV. Each energy had a search for lower electronic states. rev-vdW-DF2's also tested for a magnet, and the other methods have spin only where it found one. Free molecules and solids were relaxed in rev-vdW-DF2 too, in cells and meshes of their own, and each method has one cutoff for them and the slab. Atoms count as bonded within 1.22 times the sum of their covalent radii plus 0.1 Å, and hollows of different stacking aren't told apart. Wavenumbers are with the slab held still, so by the reduced mass the stretch of a bond to one of its atoms is too low, by up to about half where that atom is much the lighter.", "search": "The learned potential PET-MAD relaxed 112 starts, which were made by docking it at random sites. It then tried 64 changes to the lowest. Another learned potential relaxed 144 more starts. DFT relaxed 4 of the proposed structures.", "known_errors": ["Against 9 binding energies of H, O and small molecules on Ru, Rh and Ir, derived from measurements, the mean absolute error was 0.33 eV (29% of the mean size) in rev-vdW-DF2, 0.49 (43%) in r²SCAN+rVV10, 0.33 (29%) in optB88-vdW and 0.29 (25%) in RPBE. In rev-vdW-DF2, all of them were too strong. RPBE's error is mostly that of NH₃ and two alkanes, which it binds too weakly or not at all. In rev-vdW-DF2, 7 differences between them of over 0.2 eV (0.61 on average) were 25% off, and 100% had the right sign. So rev-vdW-DF2 missed our pass mark (0.2 eV and 25%, with differences under 50% off and 85% right in sign). Trends between faces are barely tested. No measured case had a halogen, a precursor or a large ligand, or was on Mo or a compound.", "A random 75 early fragments were searched again, about three times as hard and from another seed. In rev-vdW-DF2 that found a state over 0.1 eV lower (3% of a mean formation energy) in 6 of them, by at most 0.8 eV. The larger ones among them had had about 50 to 65 starts on PET-MAD, where later ones have 112."], "first_starts_that_became_something_else_on_PET-MAD": {"cyclo[CHCHCH]*": 5}, "formation_energy_eV": {"reaction": "3 CH4(g) → CHCHCH* + 4.5 H2(g)", "rev-vdW-DF2": 2.94, "r²SCAN+rVV10": 3.36, "optB88-vdW": 2.91, "RPBE": 4.01, "range": "1.10 eV, 33% of their mean size (0.45 eV without RPBE)", "signs": "agree"}, "in_rev-vdW-DF2": {"bonded": "C to 1 Si and 1 Ti (×2); C to 1 Ti", "bonds_to_the_slab_Å": {"C1–Si(s)": [1.83], "C1–Ti(s)": [2.39], "C3–Ti(s)": [2.44], "C5–Si(s)": [1.85], "C5–Ti(s)": [2.42]}, "own_bonds_Å": {"C1–H2": 1.09, "C1–C3": 1.41, "C3–H4": 1.1, "C3–C5": 1.41, "C5–H6": 1.1}, "bader_charge_e": -1.86, "bader_charges_e": {"C1": -0.97, "H2": 0.04, "C3": -0.08, "H4": 0.03, "C5": -0.92, "H6": 0.03}, "work_function_eV": {"clean": 4.68, "with_it": 4.5}, "d_band_centre_of_the_bonded_atoms_when_clean_eV": 1.13, "largest_move_of_a_slab_atom_Å": 0.56, "wavenumbers_cm-1": "189 209 269 416 476 577 693 745 793 933 1047 1133 1264 1308 1424 2994 3013 3040", "poses_and_their_eV_above_it_on_the_structures_mesh": [["C to 1 Si and 1 Ti (×2); C to 1 Ti", 0.0], ["C to 1 Si and 1 Ti (×2); C to 1 Ti", 0.48], ["C to 1 Si and 1 Ti; C to 1 Si and 2 Ti", 0.48], ["C to 1 Si and 1 Ti (×2); C to 1 Ti", 0.55]], "structure_Å": "C1 0.00 0.00 1.16; H2 -0.88 0.47 1.62; C3 1.26 0.49 1.57; H4 1.25 1.30 2.31; C5 2.50 0.14 1.02; H6 3.36 0.71 1.41; Ti(s) 1.07 0.70 -0.85; Si(s) -0.31 -1.46 0.11; Si(s) 2.89 -1.05 -0.34"}, "run_times": ["a search for a fragment's poses with the learned potential PET-MAD (78 atoms): 606 s on 16 vCPUs (AMD EPYC).", "relaxations with a learned potential, and not DFT (78 atoms): 24 s on one shared H100.", "rev-vdW-DF2 relaxation of a slab, 5 runs (72 to 78 atoms): 25 to 95 s each on 16 vCPUs (AMD EPYC).", "rev-vdW-DF2 single point on a slab, with a search for lower electronic states, 3 runs (72 to 78 atoms): 15 to 216 s each on 16 vCPUs (AMD EPYC).", "r²SCAN+rVV10 single point on a slab, with a search for lower electronic states, 2 runs (72 to 78 atoms): 68 to 123 s each on 16 vCPUs (AMD EPYC).", "optB88-vdW single point on a slab, with a search for lower electronic states, 2 runs (72 to 78 atoms): 23 to 45 s each on 16 vCPUs (AMD EPYC).", "RPBE single point on a slab, with a search for lower electronic states, 2 runs (72 to 78 atoms): 31 s each on 16 vCPUs (AMD EPYC).", "rev-vdW-DF2 force constants of an adsorbate by finite differences in the DFT code (78 atoms): 471 s on 16 vCPUs (AMD EPYC)."]}